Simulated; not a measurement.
{"formula": "La2Te2S", "space_group": "Ibam", "property": "band gap under pressure", "method": {"name": "r²SCAN+rVV10, from cells of slightly less and more volume with the shape and atoms relaxed, at 0 K", "program": "dft", "known_error": "In our tests of r²SCAN on nine mostly stiff crystals without moments, the gap's dE/d ln V was on average 1.0 eV from the measured one and its dE/dP 7 meV per GPa, though a soft crystal's error per GPa can be many times that."}, "notes": ["The slopes leave out spin–orbit coupling, which can change them.", "The remaining notes are on the crystal's structure and ground state.", "Without spin–orbit coupling, a narrow gap in r²SCAN+rVV10 of a compound of Sb, Te, Hg or Tl can be too wide as well as too narrow.", "With spin–orbit coupling a gap in r²SCAN+rVV10 is usually too narrow, so it needn't be nearer the real one than the gap without."], "caution": "The crystal's structure or ground state is in some doubt; see the notes after the results.", "values": {"gap_slope_with_pressure_meV_per_GPa": -76.3, "gap_slope_with_log_volume_eV": 3.94, "least_direct_gap_slope_with_log_volume_eV": 5.24, "hydrostatic_bulk_modulus_GPa": 51.6}, "structure": {"cell": {"a": 8.091, "b": 12.441, "c": 6.613}, "sites": [["La", "8j", 0.233, 0.1064, 0], ["Te", "8j", 0.1383, 0.3564, 0], ["S", "4a", 0, 0, 0.25]], "relaxed_in": "r²SCAN+rVV10", "starting_structure": "a calculated one from the Alexandria database"}, "ground_state": {"method": "r²SCAN+rVV10", "program": "dft", "energy_above_hull_meV_per_atom": 70, "band_gap_eV": 0.51, "band_gap_with_spin_orbit_eV": 0.39, "magnetic_order": "none"}, "notes_on_the_results": {"notes": ["With 2% less and more volume (steps of 0.02 in ln V), and the shape and atoms relaxed, the pressure changes by +1.07 and −0.99 GPa, which is a bulk modulus of 51.6 GPa. Each 1% of volume changes a by 0.39%, b by 0.18% and c by 0.43%.", "The r²SCAN+rVV10 gap changes by −82 meV when squeezed and by +76 meV when stretched, so dE/d ln V is 3.94 eV and dE/dP is −76.3 meV per GPa.", "The least direct gap changes by −109 meV when squeezed and by +101 meV when stretched, so its dE/d ln V is 5.24 eV and its dE/dP is −101.5 meV per GPa.", "The remaining notes are on the crystal's structure and ground state.", "Another structure of this formula, one from Alexandria in space group Cmc2_1, lies 30 meV per atom below the crystal."]}, "run_times": {"this_property": ["r²SCAN+rVV10 relaxation in a fixed cell, 8 runs (10 atoms, 135 k-points): from 7 s (1 step) to 27 s (4 steps) on 16 vCPUs, summing to 1.8 min.", "r²SCAN+rVV10 single point with band energies, 3 runs (10 atoms, 72 k-points, bands at 38 k-points): 6 to 15 s each on 16 vCPUs, summing to 34 s.", "Together these used 38 vCPU-minutes."]}}